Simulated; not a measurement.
{"formula": "K2PaNpSe4", "space_group": "P2/m", "property": "Bader charges", "method": {"name": "r²SCAN+rVV10, with Bader's analysis of the density", "program": "our DFT code", "known_error": "In our tests on over 100 crystals, our DFT code's and VASP's mean charges of an element differed by 0.01 e in the median, and by about 0.3 e at most, in perchlorates, where our DFT code's match a calculation with all the electrons."}, "notes": ["A Bader charge is not an oxidation state: in a salt it's usually smaller, and in an alloy it also counts how the atoms share the space.", "Our own script averages the atoms' charges, and gives any maximum of the density on a bond between two like atoms of a non-metal or metalloid to those atoms.", "Electrons between the atoms, as in an electride, count as an atom's unless the density has a maximum there.", "The values leave out spin–orbit coupling.", "The remaining notes are on the crystal's structure and ground state.", "Few compounds of Pa have been made, so a missing competing phase is likelier than usual.", "A partly filled 5f shell has several states in r²SCAN, and a calculation can end in one that is up to 0.1 eV per atom above the lowest, with another gap and another ranking of the magnetic orders.", "The ground state's moments on protactinium and neptunium are the spins alone, without the orbital moments that spin–orbit coupling brings. The real moments on protactinium and neptunium, and their order, may be quite different, or they may vanish.", "r²SCAN puts the filled 5f levels of protactinium and neptunium too high and the empty ones too low, which can close a gap, and then makes its magnetic order unreliable.", "r²SCAN+rVV10 can give a metal moments that are too large, or that the real one lacks, and can choose the wrong order."], "values": {"mean_charges_e": {"K": 0.79, "Pa": 1.94, "Np": 1.71, "Se": -1.31}, "mean_basin_volumes_Å3": {"K": 21.2, "Pa": 22.7, "Np": 22.6, "Se": 37.1}}, "structure": {"cell": {"a": 7.361, "b": 4.19, "c": 8.021, "beta": 107.27}, "sites": [["K", "1a", 0, 0, 0], ["K", "1e", 0.5, 0.5, 0], ["Pa", "1f", 0, 0.5, 0.5], ["Np", "1g", 0.5, 0, 0.5], ["Se", "2m", 0.2362, 0, 0.7149], ["Se", "2n", 0.2561, 0.5, 0.285]], "relaxed_in": "r²SCAN+rVV10", "starting_structure": "a calculated one from the Alexandria database"}, "ground_state": {"method": "r²SCAN+rVV10", "program": "our DFT code", "energy_above_hull_meV_per_atom": 19, "magnetic_order": "ferromagnetic"}, "notes_on_the_results": {"notes": ["The remaining notes are on the crystal's structure and ground state.", "Spin–orbit coupling takes the ground state's density of states at the Fermi level from 0.32 to 0.45 per eV per atom."]}, "run_times": {"this_property": ["Our DFT code, r²SCAN+rVV10 single point with Bader charges (8 atoms, 384 k-points, spin-polarised): 2.0 min on 16 vCPUs (Intel Xeon)."]}}